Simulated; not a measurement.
{"formula": "MgNiSi2O6", "space_group": "C2/c", "property": "magnetic ordering temperature, exchange couplings and magnons", "method": {"name": "r²SCAN+U (U = 2.4 eV on Ni) fit to collinear orders' energies, with a classical Monte Carlo", "program": "The DFT code and UppASD 6.0.2", "known_error": "On oxides and fluorides with a U it was mostly too low, and came within a quarter of the measured ordering temperature for 7 of 9 in our first test but only 1 of 11 in a second, where it gave 0.1 to 2 times the measured one, and it was far too high for a ferromagnetic iodide."}, "notes": ["The couplings are from the energies of collinear orders, with the relaxed crystal held. 14 runs were made, in cells of up to 40 atoms. The k-meshes have 24 to 48 points.", "The magnons are from linear spin-wave theory without anisotropy.", "The Curie–Weiss temperature is much rougher than an ordering temperature, and can have the wrong sign where couplings compete.", "A coupling's neighbours are the number of such pairs that an atom of its first site has, on average.", "With the same couplings, quantum spins S would have mean-field and Curie–Weiss temperatures (S + 1)/S times as large as these classical ones.", "With a U the couplings and magnons may still be too strong. Classical spins order too low, which can hide that in the temperature.", "The remaining notes are on the crystal's structure and ground state.", "In our tests on oxides of divalent Mn or Ni, the gap in r²SCAN with a U was mostly too narrow, by up to 1.8 eV.", "r²SCAN+U can choose the wrong magnetic order, or give one to a crystal that really has none."], "caution": "The crystal's structure or ground state is in some doubt; see the notes after the results.", "structure": {"cell": {"a": 9.393, "b": 8.787, "c": 4.976, "beta": 102.12}, "sites": [["Mg", "4e", 0, 0.2687, 0.25], ["Ni", "4e", 0, 0.9057, 0.25], ["Si", "8f", 0.2007, 0.4097, 0.7891], ["O", "8f", 0.1227, 0.0919, 0.1412], ["O", "8f", 0.121, 0.2656, 0.6328], ["O", "8f", 0.1463, 0.4408, 1.0835]], "relaxed_in": "r²SCAN+U (U = 2.4 eV on Ni)", "starting_structure": "a calculated one from the Materials Project"}, "values": {"neel_temperature_K": 12, "mean_field_temperature_K": 20, "curie_weiss_temperature_K": 7.6, "model_keeps_the_order": true, "magnon_bandwidth_meV": 8.7, "fastest_magnon_speed_km_per_s": 1.3, "slowest_magnon_speed_km_per_s": 0.84, "mean_spins_with_what_they_induce_μB": {"Ni": 2.0}, "chief_couplings": [{"pair": "Ni–Ni", "distance_Å": 2.99, "neighbours": 2, "spins": "parallel", "J_meV": 1.77}, {"pair": "Ni–Ni", "distance_Å": 4.98, "neighbours": 2, "spins": "parallel", "J_meV": 0.04}, {"pair": "Ni–Ni", "distance_Å": 5.55, "neighbours": 2, "spins": "opposed", "J_meV": -0.87}, {"pair": "Ni–Ni", "distance_Å": 6.43, "neighbours": 4, "spins": "opposed", "J_meV": 0.02}]}, "ground_state": {"method": "r²SCAN+U", "program": "dft", "energy_above_hull_meV_per_atom": 14, "magnetic_order": "antiferromagnetic"}, "notes_on_the_results": {"notes": ["They are fitted to E = −Σ J e·e over pairs of unit vectors, so a positive J favours parallel spins. There are 5 couplings, out to 6.4 Å, which take in those of longer bonds. Of the couplings, 1 is too small to tell from none, and taken as none. The fit misses the energies by 0.03 meV per spin, where those energies span 5.3 meV per spin.", "All of one atom's couplings add up to: Ni +5.28 meV. In such a sum each counts as positive where it favours this order. In the model, parallel spins lie 1.7 meV per spin above this order, with the structure held.", "In the model this order is stable against every small turn, so no spiral, canting or other order lies lower.", "The remaining notes are on the crystal's structure and ground state.", "The crystal's relaxation moved far from the starting structure."]}, "run_times": {"this_property": ["r²SCAN+U single point, 12 runs (40 atoms, spin-polarised): from 8 s (3×3×3 k-mesh) to 18 s (30 k-points) on 16 vCPUs (AMD EPYC), summing to 2.7 min.", "r²SCAN+U single point, 2 runs (20 atoms, 48 k-points, spin-polarised): 21 to 30 s each on 4 vCPUs (AMD EPYC).", "UppASD, classical Heisenberg Monte Carlo temperature scan with the model's ground state and spin waves (4 spins and 20 couplings per cell, supercells of some thousands of spins): 23 s on 16 vCPUs (AMD EPYC).", "Together these used 52 vCPU-minutes."]}}